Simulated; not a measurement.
{"formula": "La3Ga2Si4", "space_group": "C2/m", "property": "Bader charges", "method": {"name": "r²SCAN, with Bader's analysis of the density", "program": "our DFT code", "known_error": "In our tests on over 100 crystals, our DFT code's and VASP's mean charges of an element differed by 0.01 e in the median, and by about 0.3 e at most, in perchlorates, where our DFT code's match a calculation with all the electrons."}, "notes": ["A Bader charge is not an oxidation state: in a salt it's usually smaller, and in an alloy it also counts how the atoms share the space.", "Our own script averages the atoms' charges, and gives any maximum of the density on a bond between two like atoms of a non-metal or metalloid to those atoms.", "Electrons between the atoms, as in an electride, count as an atom's unless the density has a maximum there."], "values": {"mean_charges_e": {"La": 1.39, "Ga": -0.51, "Si": -0.79}, "mean_basin_volumes_Å3": {"La": 23.2, "Ga": 20.6, "Si": 22.5}}, "structure": {"cell": {"a": 11.497, "b": 4.164, "c": 8.444, "beta": 95.86}, "sites": [["La", "2a", 0, 0, 0], ["La", "4i", 0.3343, 0, 0.3317], ["Ga", "4i", 0.3735, 0, 0.707], ["Si", "4i", 0.0428, 0, 0.3787], ["Si", "4i", 0.2877, 0, 0.959]], "relaxed_in": "r²SCAN", "starting_structure": "a calculated one from the Alexandria database"}, "ground_state": {"method": "r²SCAN", "program": "our DFT code", "energy_above_hull_meV_per_atom": 24, "magnetic_order": "none"}, "run_times": {"this_property": ["Our DFT code, r²SCAN single point with Bader charges (9 atoms, 480 k-points): 11 s on 16 vCPUs (AMD EPYC)."]}}